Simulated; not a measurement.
{"material": "amorphous SiO₂/largely crystalline HfO₂ with an oxide layer of 50% B and 50% Ra", "family": "dipole layers between amorphous silica and largely crystalline hafnia", "design": {"dopant": "Ra", "codopant": "B", "share": 50}, "added_cations_1e14_per_cm2": {"B": 3.63, "Ra": 3.63}, "method": "Learned potentials made this structure. NEP89 quenched the two films, and PET-MAD relaxed them, and then, with every mass set to 25 u, melted the middle of the stack at 5000 K, held it at 3200 K for 4.5 ps, cooled it to 1400 K in 9 ps and then to 100 K, and relaxed it. r²SCAN at 500 eV (PAW, Γ point, dipole correction) then relaxed it for up to 12 steps, towards 0.12 eV/Å. Atoms tagged 0 stayed where the potentials put them, and those tagged 2 moved as one body. The undoped stacks' and crystalline oxides' values were calculated beforehand in the DFT code, with the same PAW files. A threshold shift is the vacuum step of a blank, which is the same stack with a layer of HfO₂, less this stack's.", "check_against_measurements": "This method missed its check: for six elements, differences between mean shifts were 0.32 V off, where 0.25 was allowed and predicting no change gives 0.44. That supports a large change's direction, and not its size. The other quantities are unchecked. No measured shift was compared for B. No measured shift was compared for Ra.", "limits": "There is no silicon channel, gate metal or fixed charge, and the layer was put at the interface by hand. The potentials have no explicit long-range electrostatics. PET-MAD's energies favour large dipoles more than r²SCAN's do, so it probably exaggerates differences between layers. The slab's free faces can set its gap. The melt's height is fixed by an assumed volume for each oxide, which the added thickness mostly repeats.", "note": "This is one small glass. Its step scatters from glass to glass by 0.6 to 1.2 V, depending on the layer, so only the mean of many is a prediction. A state's shares are as the DFT code divides it among the atoms, and another division would give other shares.", "zero_of_the_shifts": "The blank only adds HfO₂ to HfO₂, which should shift nothing, yet its vacuum step lies 0.26 ± 0.05 V from that of the stack with no layer, for an unknown cause. So the zero of these shifts is unsure by about that much, and those from the blank were mostly more negative than the measured ones.", "threshold_shift_of_all_cells_V": {"mean": -0.933, "standard_error": 0.08, "cells": 128, "mean_from_the_stack_with_no_layer": -0.669}, "r2SCAN": {"vacuum_step_hafnia_less_silica_eV": -1.18, "slab_gap_eV": 3.406, "highest_filled_state_shares": {"Si": 0.03, "O": 0.95, "Hf": 0.01, "B": 0.0, "Ra": 0.02}, "lowest_empty_state_shares": {"Si": 0.0, "O": 0.4, "Hf": 0.59, "B": 0.0, "Ra": 0.0}, "threshold_shift_V": -0.436, "largest_force_left_eV_per_angstrom": 0.056, "dopants": {"B": {"effective_coordination_number": 2.93, "oxygen_bond_angstrom": 1.375, "share_of_its_oxygens_on_Si": 0.2, "share_of_its_oxygens_on_Hf": 0.4}, "Ra": {"effective_coordination_number": 5.7, "oxygen_bond_angstrom": 2.802, "share_of_its_oxygens_on_Si": 0.33, "share_of_its_oxygens_on_Hf": 0.56}}, "Si_O_Si_bridges": 45, "oxygens_on_one_Si": 6, "O_O_bonds": 0}, "structure_from_the_learned_potentials": {"cell_angstrom": [10.5, 10.5, 29.0], "elements": "Si O Si O O O O O O Si O O O O Si Si O Si O Si O O O O Si O Si Si O O Si O O Si Si Si O O O Si O Si O O O Si Si Si Si O O O O O O O O O O O Si Si O O Si O O Si O O O O Hf O O O O O O O O O O O Hf Hf Hf O Hf O O O O O Hf Hf O O Hf O Hf O O O Hf O O O O Hf Hf O O Hf O O O O Hf Hf O O Hf Hf O O Hf O O Hf O O O Hf Hf O O O Hf O Hf O Hf O O O B O O O Ra O O B O Ra Ra O B Ra O B", "tags": "111010101100101011100001100001100000100110101101111001101110001000011100111121222112111212221112212122221211222122212111211211122111122112212222111111111111111111", "positions_angstrom": [[5.963, 9.958, 10.242], [10.36, 0.896, 10.216], [1.404, 8.439, 10.665], [9.895, 1.526, 6.062], [4.761, 0.305, 9.459], [2.95, 8.216, 5.34], [5.302, 0.208, 14.322], [3.954, 6.67, 8.765], [9.467, 2.797, 11.995], [0.232, 1.927, 11.471], [7.539, 0.433, 5.294], [5.524, 9.154, 5.265], [1.344, 7.128, 11.638], [8.316, 4.594, 7.706], [4.068, 9.937, 14.903], [4.426, 3.384, 8.588], [5.821, 0.497, 11.528], [7.243, 4.59, 8.894], [1.405, 2.615, 10.514], [0.412, 2.685, 6.605], [1.203, 8.597, 7.252], [1.874, 0.763, 8.23], [1.94, 2.366, 6.189], [7.025, 5.93, 9.778], [6.708, 6.119, 11.394], [10.326, 4.081, 6.04], [7.068, 9.426, 5.736], [8.041, 10.284, 8.335], [0.317, 2.795, 8.234], [5.38, 8.466, 10.004], [2.147, 0.276, 12.606], [9.375, 7.399, 7.286], [2.1, 6.208, 6.835], [9.219, 7.242, 5.668], [4.06, 9.236, 5.995], [2.875, 1.327, 7.04], [0.923, 1.355, 12.817], [3.12, 4.274, 8.26], [8.546, 5.795, 5.343], [8.946, 4.151, 11.227], [7.059, 7.524, 11.965], [1.636, 7.568, 6.062], [5.383, 3.376, 17.742], [5.764, 4.244, 8.235], [8.116, 3.634, 9.935], [4.548, 1.289, 10.762], [8.265, 1.59, 6.171], [4.101, 8.256, 9.01], [1.379, 5.625, 11.007], [4.546, 2.806, 10.157], [7.52, 10.067, 9.828], [0.289, 7.352, 5.135], [3.415, 0.221, 5.996], [10.384, 4.98, 11.238], [2.751, 8.678, 9.808], [9.588, 9.929, 7.999], [4.092, 4.954, 13.608], [3.286, 1.012, 11.73], [2.622, 10.414, 14.096], [7.849, 1.303, 7.75], [10.303, 8.498, 8.049], [2.657, 5.803, 8.309], [1.482, 5.832, 9.408], [7.112, 9.356, 7.368], [8.732, 4.411, 6.162], [4.313, 8.902, 7.546], [8.168, 8.371, 5.134], [0.923, 1.686, 9.208], [3.751, 10.43, 16.426], [0.148, 8.311, 9.64], [4.19, 2.051, 7.686], [7.878, 3.098, 5.669], [4.151, 9.982, 18.389], [5.922, 0.796, 18.16], [0.113, 9.042, 16.777], [9.454, 7.624, 15.256], [0.648, 4.274, 23.865], [4.187, 3.295, 20.023], [4.149, 4.275, 23.865], [0.649, 9.524, 23.866], [9.401, 1.865, 21.856], [4.128, 0.728, 20.107], [7.513, 3.245, 19.763], [7.649, 9.522, 23.865], [7.516, 10.028, 18.334], [4.087, 4.794, 18.672], [5.903, 7.412, 19.69], [4.15, 9.523, 23.865], [2.394, 7.438, 19.727], [5.9, 9.84, 22.046], [5.898, 1.867, 21.856], [9.4, 9.84, 22.045], [8.236, 9.147, 16.656], [5.88, 5.876, 18.345], [0.653, 4.697, 18.264], [2.398, 8.373, 23.436], [4.146, 7.083, 23.803], [2.519, 6.109, 18.18], [9.4, 3.123, 23.438], [7.238, 4.224, 16.548], [4.15, 5.708, 22.335], [7.652, 4.274, 23.866], [7.652, 7.082, 23.806], [4.151, 1.833, 23.812], [9.437, 7.234, 19.813], [2.399, 4.592, 22.047], [4.158, 8.496, 19.955], [2.244, 0.931, 18.188], [9.4, 4.587, 22.043], [5.9, 3.123, 23.439], [9.4, 8.372, 23.437], [7.592, 0.732, 20.17], [0.65, 7.081, 23.81], [4.151, 0.461, 22.34], [2.394, 7.119, 21.852], [4.114, 6.029, 20.242], [0.65, 1.832, 23.811], [2.477, 3.573, 18.142], [7.783, 4.77, 18.489], [0.748, 10.072, 18.43], [2.401, 1.87, 21.857], [7.826, 8.484, 19.616], [9.402, 2.077, 19.701], [2.4, 3.125, 23.44], [0.65, 0.739, 20.21], [0.487, 8.531, 19.732], [2.363, 2.177, 19.773], [5.901, 4.591, 22.047], [5.9, 7.116, 21.854], [5.851, 2.05, 19.733], [7.693, 5.987, 20.207], [0.676, 5.983, 20.116], [9.419, 3.524, 18.166], [7.651, 0.458, 22.338], [0.649, 5.71, 22.336], [0.649, 3.239, 19.874], [6.272, 5.84, 14.337], [7.65, 1.832, 23.808], [0.651, 0.46, 22.339], [0.783, 4.8, 16.29], [7.652, 5.707, 22.336], [9.403, 7.116, 21.854], [5.9, 8.373, 23.435], [2.401, 9.844, 22.048], [5.13, 5.582, 11.547], [9.392, 0.582, 18.29], [5.223, 5.084, 14.458], [4.121, 8.332, 14.805], [1.423, 9.592, 11.8], [5.808, 8.775, 18.118], [1.917, 7.271, 15.608], [7.85, 5.004, 12.081], [2.433, 8.819, 18.174], [9.424, 8.593, 16.206], [2.747, 5.015, 11.67], [2.771, 2.468, 15.737], [6.799, 8.595, 14.196], [5.009, 4.208, 15.588], [5.926, 3.91, 16.588], [8.941, 5.138, 14.732], [9.361, 6.088, 18.146], [4.014, 5.221, 12.243]]}, "structure_after_r2SCAN": {"cell_angstrom": [10.5, 10.5, 29.0], "elements": "Si O Si O O O O O O Si O O O O Si Si O Si O Si O O O O Si O Si Si O O Si O O Si Si Si O O O Si O Si O O O Si Si Si Si O O O O O O O O O O O Si Si O O Si O O Si O O O O Hf O O O O O O O O O O O Hf Hf Hf O Hf O O O O O Hf Hf O O Hf O Hf O O O Hf O O O O Hf Hf O O Hf O O O O Hf Hf O O Hf Hf O O Hf O O Hf O O O Hf Hf O O O Hf O Hf O Hf O O O B O O O Ra O O B O Ra Ra O B Ra O B", "tags": "111010101100101011100001100001100000100110101101111001101110001000011100111121222112111212221112212122221211222122212111211211122111122112212222111111111111111111", "positions_angstrom": [[5.953, 9.957, 10.253], [10.324, 0.908, 10.196], [1.388, 8.442, 10.662], [9.895, 1.526, 6.062], [4.765, 0.31, 9.455], [2.95, 8.216, 5.34], [5.111, 0.287, 14.552], [3.954, 6.67, 8.765], [9.423, 2.815, 11.982], [0.18, 1.953, 11.447], [7.539, 0.433, 5.294], [5.524, 9.154, 5.265], [1.323, 7.112, 11.596], [8.316, 4.594, 7.706], [3.841, 9.996, 15.032], [4.426, 3.384, 8.588], [5.775, 0.474, 11.554], [7.236, 4.595, 8.896], [1.374, 2.627, 10.503], [0.412, 2.685, 6.605], [1.203, 8.597, 7.252], [1.874, 0.763, 8.23], [1.94, 2.366, 6.189], [6.994, 5.918, 9.79], [6.628, 6.081, 11.407], [10.326, 4.081, 6.04], [7.068, 9.426, 5.736], [8.041, 10.284, 8.335], [0.317, 2.795, 8.234], [5.37, 8.473, 9.993], [2.088, 0.302, 12.594], [9.375, 7.399, 7.286], [2.1, 6.208, 6.835], [9.219, 7.242, 5.668], [4.06, 9.236, 5.995], [2.875, 1.327, 7.04], [0.868, 1.387, 12.788], [3.12, 4.274, 8.26], [8.546, 5.795, 5.343], [8.886, 4.167, 11.23], [6.923, 7.499, 11.971], [1.636, 7.568, 6.062], [4.887, 3.472, 17.834], [5.764, 4.244, 8.235], [8.076, 3.622, 9.934], [4.524, 1.278, 10.764], [8.265, 1.59, 6.171], [4.09, 8.258, 9.012], [1.315, 5.62, 10.943], [4.54, 2.795, 10.154], [7.506, 10.083, 9.824], [0.289, 7.352, 5.135], [3.415, 0.221, 5.996], [10.315, 5.002, 11.172], [2.736, 8.681, 9.802], [9.588, 9.929, 7.999], [3.883, 4.864, 13.538], [3.236, 1.001, 11.691], [2.485, 10.494, 14.105], [7.849, 1.303, 7.75], [10.303, 8.498, 8.049], [2.657, 5.803, 8.309], [1.43, 5.849, 9.345], [7.112, 9.356, 7.368], [8.732, 4.411, 6.162], [4.313, 8.902, 7.546], [8.168, 8.371, 5.134], [0.912, 1.682, 9.207], [3.352, 10.494, 16.514], [0.133, 8.318, 9.634], [4.19, 2.051, 7.686], [7.878, 3.098, 5.669], [3.702, 10.095, 18.478], [5.468, 0.908, 18.258], [-0.29, 9.335, 16.784], [9.106, 7.808, 15.341], [0.168, 4.422, 23.95], [3.724, 3.431, 20.136], [3.67, 4.422, 23.95], [0.169, 9.671, 23.951], [8.921, 2.013, 21.941], [3.652, 0.861, 20.194], [7.038, 3.372, 19.844], [7.169, 9.67, 23.95], [7.063, 10.14, 18.421], [3.611, 4.902, 18.765], [5.437, 7.525, 19.766], [3.671, 9.67, 23.95], [1.916, 7.556, 19.806], [5.42, 9.988, 22.131], [5.418, 2.015, 21.941], [8.921, 9.987, 22.13], [7.828, 9.254, 16.776], [5.411, 5.983, 18.435], [0.203, 4.798, 18.32], [1.919, 8.52, 23.521], [3.666, 7.23, 23.888], [2.037, 6.229, 18.277], [8.92, 3.271, 23.523], [6.777, 4.284, 16.668], [3.67, 5.856, 22.42], [7.172, 4.421, 23.951], [7.172, 7.229, 23.891], [3.671, 1.981, 23.897], [8.965, 7.34, 19.893], [1.919, 4.74, 22.132], [3.692, 8.614, 20.043], [1.788, 1.055, 18.253], [8.921, 4.735, 22.128], [5.42, 3.27, 23.524], [8.921, 8.52, 23.522], [7.114, 0.86, 20.267], [0.17, 7.229, 23.894], [3.671, 0.608, 22.425], [1.914, 7.266, 21.937], [3.635, 6.157, 20.328], [0.171, 1.98, 23.896], [2.017, 3.684, 18.253], [7.333, 4.884, 18.558], [0.29, 10.212, 18.509], [1.922, 2.018, 21.942], [7.366, 8.605, 19.709], [8.925, 2.21, 19.784], [1.92, 3.272, 23.525], [0.193, 0.868, 20.301], [-0.012, 8.648, 19.77], [1.895, 2.303, 19.844], [5.421, 4.738, 22.132], [5.421, 7.264, 21.939], [5.38, 2.18, 19.81], [7.221, 6.108, 20.292], [0.199, 6.117, 20.225], [8.954, 3.63, 18.253], [7.171, 0.606, 22.423], [0.169, 5.857, 22.421], [0.175, 3.36, 19.962], [5.986, 5.775, 14.374], [7.17, 1.979, 23.893], [0.171, 0.608, 22.424], [0.357, 4.833, 16.376], [7.172, 5.855, 22.421], [8.923, 7.263, 21.939], [5.42, 8.521, 23.52], [1.921, 9.992, 22.133], [5.068, 5.49, 11.535], [8.922, 0.714, 18.401], [4.916, 5.046, 14.48], [3.854, 8.397, 14.94], [1.387, 9.604, 11.782], [5.351, 8.883, 18.222], [1.532, 7.503, 15.778], [7.78, 4.986, 12.094], [1.97, 8.947, 18.284], [9.036, 8.778, 16.277], [2.685, 4.972, 11.538], [2.339, 2.494, 15.81], [6.529, 8.591, 14.235], [4.576, 4.271, 15.656], [5.462, 3.994, 16.685], [8.579, 5.237, 14.877], [8.902, 6.198, 18.219], [3.917, 5.145, 12.185]]}, "run_times": ["melt and quench of 2 cells with the learned potential PET-MAD, 64 runs (162 atoms): 3,363 to 5,382 s each on 4 vCPUs (AMD EPYC).", "r²SCAN relaxation, 128 runs (162 atoms): 277 to 1,927 s each on 16 vCPUs (AMD EPYC, Intel Xeon).", "HSE06 single point, 4 runs (162 atoms): 402 to 919 s each on 16 vCPUs (AMD EPYC, Intel Xeon)."]}